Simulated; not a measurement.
{"formula": "Bi4Ge3O12", "space_group": "I-43d", "property": "point defect", "of": {"defect": "interstitial Ge"}, "method": {"name": "HSE06 supercell at one k-point, with the atoms held where r²SCAN left them after a search in PBEsol, and corrected for its size", "program": "VASP 6.6.1, with our DFT code for the band gap and the permittivities, and pydefect 0.10.1 for the correction", "known_error": "This sort of defect wasn't checked systematically, but donors' levels deeper than 0.1 eV were 0.3 eV from measured ones on average, and anion vacancies' 0.5 eV."}, "notes": ["Charges from +4 to −4 were calculated, in a supercell of 76 atoms whose images lie 10.5 Å apart. There, at one k-point, VASP relaxed 30 defect structures with PBEsol, and then, with r²SCAN, the best at each charge that the defect held. A relaxation stops, often at its first step in the second functional, once it is predicted to gain under 4 meV more in the first or 8 meV in the second, and that gain is counted. One that runs out of steps may have up to 50 meV left. The size correction (after Kumagai and Oba) uses a static permittivity of 15.5.", "Each charge's spin was chosen in PBEsol, at a k-point that splits degenerate levels, so a higher one may be the true one. Only a few of its possible places were calculated, so a lower one may have been missed. Only the nearest neighbours are listed, so longer bonds may be left out.", "In such a compound of Bi, HSE06's gap may be too wide as well as too narrow, and the levels' depths err with it.", "The remaining notes are on the crystal's structure and ground state.", "With spin–orbit coupling a gap in r²SCAN is usually too narrow, so it needn't be nearer the real one than the gap without."], "caution": "The crystal's structure or ground state is in some doubt; see the notes after the results.", "structure": {"cell": {"a": 10.543}, "sites": [["Bi", "16c", 0.0865, 0.0865, 0.0865], ["Ge", "12a", 0.375, 0, 0.25], ["O", "48e", 0.0383, 0.1238, 0.6804]], "relaxed_in": "r²SCAN", "starting_structure": "a measured one from the Crystallography Open Database"}, "values": {"host_band_gap_eV": 4.96, "stable_charges": [4, 2, 0, -2, -3, -4], "transition_levels": [{"charges": "+4/+2", "above_valence_band_eV": 2.06, "below_conduction_band_eV": 2.9}, {"charges": "+2/0", "above_valence_band_eV": 2.85, "below_conduction_band_eV": 2.11}, {"charges": "0/-2", "above_valence_band_eV": 3.79, "below_conduction_band_eV": 1.16}, {"charges": "-2/-3", "above_valence_band_eV": 4.14, "below_conduction_band_eV": 0.82}, {"charges": "-3/-4", "above_valence_band_eV": 4.42, "below_conduction_band_eV": 0.54}]}, "ground_state": {"method": "r²SCAN", "program": "our DFT code", "energy_above_hull_meV_per_atom": 0, "magnetic_order": "none"}, "notes_on_the_results": {"notes": ["VASP then ran HSE06 on nine of the defect's structures and on the perfect cell, with the atoms held. Those are the states that were stable in r²SCAN or might become so, and the hybrid hasn't tested any other charge. The valence-band top is the perfect cell's highest level, moved by r²SCAN's step from its k-point to the true top, and the gap of 5.0 eV is HSE06's by our DFT code. These values leave out spin–orbit coupling, which narrows the ground state's gap by 0.47 eV.", "As the Fermi level rises through the gap, the defect's charge goes from +4 to +2, then 0, then −2, then −3, then −4. (+4/+2) lies 2.06 eV above the valence-band top and 2.90 eV below the conduction-band bottom. It takes more than one electron at once (negative U), and there the charge +3 lies 0.81 eV higher. (+2/0) lies 2.85 eV above the valence-band top and 2.11 eV below the conduction-band bottom. It takes more than one electron at once (negative U), and there the charge +1 lies 0.23 eV higher. (0/−2) lies 3.79 eV above the valence-band top and 1.16 eV below the conduction-band bottom. It takes more than one electron at once (negative U), and there the charge −1 lies 0.20 eV higher. (−2/−3) lies 4.14 eV above the valence-band top and 0.82 eV below the conduction-band bottom. (−3/−4) lies 4.42 eV above the valence-band top and 0.54 eV below the conduction-band bottom.", "Counting from the valence-band top, the study from r²SCAN's energies, in the same gap, has (+4/+2) at 1.93 eV; (+2/0) at 2.80 eV; (0/−2) at 3.65 eV; (−2/−3) at 4.02 eV; (−3/−4) at 4.27 eV.", "At a charge of +2, it has 2 O at 1.91 to 1.97 Å. At a charge of 0, it has 2 O at 1.85 Å, and one O atom has moved 1.5 Å off its site. At a charge of +4, it has 4 O at 1.79 Å, and 4 O atoms have moved 0.8 Å towards it. At a charge of −2, it has 1 O at 2.03 Å and 1 Ge at 2.44 Å, and one O atom has moved 1.5 Å away from it. At a charge of −3, with one unpaired electron and 42% of the atoms' spin on one Ge, it has 1 Ge at 2.40 Å, 3 Bi at 2.79 to 2.94 Å and 1 O at 2.84 Å, and 2 O atoms have moved 1.1 to 1.4 Å away from it.", "The remaining notes are on the crystal's structure and ground state.", "The ground state's band edges weren't searched for again with spin–orbit coupling, so its gap with that may be too wide.", "Without spin–orbit coupling, a wide gap in r²SCAN of an oxide of Bi is typically within about 10% of the measured edge of absorption."]}, "run_times": {"this_property": ["Our DFT code, HSE06 single point with band energies (38 atoms, 2×2×2 k-mesh, bands at 2 k-points): 2.6 min on 16 vCPUs (Intel Xeon).", "Our DFT code, r²SCAN single point with band energies (38 atoms, 32 k-points, bands at 4 k-points): 48 s on 4 vCPUs (Intel Xeon).", "Our DFT code, r²SCAN DFPT Γ-point phonons, permittivity and Born charges with their ground state (38 atoms, 3×3×3 k-mesh): 12 min on 16 vCPUs (Intel Xeon).", "pydefect, finite-size charge corrections, 41 runs: 2 to 4 s each on 4 vCPUs (Intel Xeon), summing to 97 s.", "Its runs, timed or not, include those on the perfect crystal, and the semilocal search for the defect's structures."]}}